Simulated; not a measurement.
{"series": "Wet etching of Si(OH)₃–OPO(OH)₂, with 3 further water molecules", "what_changes": "the etchant", "about": "These values are gathered from the members' own records, and the series may have further members that aren't given here. A pair of members is compared in the methods that have both. The methods disagree on it if two put it in opposite orders, each by more than any stated margin, and it's otherwise too close to tell if one is within that margin. Signs are counted likewise. A percentage is null where the mean size is within the margin. Agreement between methods doesn't show that they're right.", "quantities": [{"quantity": "the free-energy barrier at 25 °C, in kJ/mol, as the largest rise from the separate reactants, their complex or an intermediate", "methods_and_checks": ["Each cluster is a free molecule, whose name gives the bond that breaks after a dash, or as atoms 1 and 2 of its SMILES, and one step's rate isn't a film's etch rate. The functionals' values are def2-TZVPD single points by PySCF 2.15.1, in SMD water unless another continuum is named, on B3LYP-D4's structures, which a learned potential proposed, and with B3LYP-D4's vibrations. Any CCSD(T) is Psi4 1.11's DLPNO, with MP2's correction to the basis limit and ωB97M-V's solvation. The separate reactants are the cluster alone, and the etchant with its waters, each at 1 mol/L but for water, which is pure. Every method's barrier is along the path whose top is the lowest found by ωB97M-V, though it may start from a minimum beside that path, and every method's highest free energy is on that same path, which needn't be the lowest by the other methods. These calculations missed their check against measurements. ωB97M-V's barriers are 13 kJ/mol (17%) off on average for molecules in water, and order 49 of 53 clearly different pairs rightly, but its differences are about as far off as the measured ones are large. Against films' etch rates it's 27 kJ/mol (30%) off for Si, Ge and their compounds, and 44 (54%) too low for metals' oxides. It orders only 24 of 35 clear pairs of films rightly, and wrongly makes nitride faster than silica in dilute HF, and Ge slower than Si in H₂O₂.", {"for": ["OH⁻", "H₃O⁺ (hydrolysis)", "water, helped by H₃PO₄", "water, helped by NH₃", "OH⁻ with N(CH₃)₄⁺"], "about": "Water's own path also runs in such a bath, so a barrier above water's doesn't mean that this etchant slows the step."}, {"for": ["H₃O⁺ (hydrolysis)"], "about": "H₃O⁺ has to stay beside the bond, and one of its own few waters attacks, so its barrier is probably higher than in a bath. "}, {"for": ["two HF", "HF with H₃O⁺", "F⁻ with NH₄⁺", "HF₂⁻ with NH₄⁺", "HF with HCl", "HF with H₃PO₄", "OH⁻ with N(CH₃)₄⁺"], "about": "The etchant's parts start together, and the cost of bringing them together from a dilute bath is left out."}], "members": [{"member": "water", "note": "Associative.", "ωB97M-V": 46.7, "PBE0-D3(BJ)": 49.6, "r²SCAN-D4": 43.8, "LC-ωPBE-D3(BJ)": 44.4, "CCSD(T)": 48.7, "ωB97M-V in C-PCM": 50.6}, {"member": "OH⁻", "note": "Associative.", "ωB97M-V": 49.6, "PBE0-D3(BJ)": 49.7, "r²SCAN-D4": 46.5, "LC-ωPBE-D3(BJ)": 45.2, "ωB97M-V in C-PCM": 45.1}, {"member": "H₃O⁺ (hydrolysis)", "note": "Associative.", "PBE0-D3(BJ)": 52.8, "r²SCAN-D4": 46.6, "LC-ωPBE-D3(BJ)": 57.0, "CCSD(T)": 65.2, "ωB97M-V in C-PCM": 62.6}, {"member": "F⁻", "note": "Associative.", "ωB97M-V": 28.4, "PBE0-D3(BJ)": 35.0, "r²SCAN-D4": 30.6, "LC-ωPBE-D3(BJ)": 29.8, "CCSD(T)": 32.6, "ωB97M-V in C-PCM": 29.1}, {"member": "HF₂⁻", "note": "Associative.", "ωB97M-V": 25.6, "PBE0-D3(BJ)": 35.9, "r²SCAN-D4": 33.3, "LC-ωPBE-D3(BJ)": 30.8, "CCSD(T)": 31.2, "ωB97M-V in C-PCM": 37.1}, {"member": "two HF", "note": "Associative. Its zero leaves out the coming together of HF and HF from a dilute bath, whose free energy is +4 kJ/mol by ωB97M-V at 1 mol/L, from three waters round each.", "ωB97M-V": 28.7, "PBE0-D3(BJ)": 34.9, "r²SCAN-D4": 28.4, "LC-ωPBE-D3(BJ)": 30.7, "ωB97M-V in C-PCM": 37.2}, {"member": "H₂F₃⁻", "note": "Associative.", "ωB97M-V": 37.1, "PBE0-D3(BJ)": 43.8, "r²SCAN-D4": 36.8, "LC-ωPBE-D3(BJ)": 41.0, "ωB97M-V in C-PCM": 41.2}, {"member": "HF with H₃O⁺", "note": "Associative. Its zero leaves out the coming together of HF and H₃O⁺ from a dilute bath, whose free energy is +21 kJ/mol by ωB97M-V at 1 mol/L, from three waters round each.", "ωB97M-V": 31.8, "PBE0-D3(BJ)": 33.4, "r²SCAN-D4": 29.8, "LC-ωPBE-D3(BJ)": 34.6, "CCSD(T)": 39.9, "ωB97M-V in C-PCM": 40.1}, {"member": "F⁻ with NH₄⁺", "note": "Associative. Its zero leaves out the coming together of F⁻ and NH₄⁺ from a dilute bath, whose free energy is −6 kJ/mol by ωB97M-V at 1 mol/L, from three waters round each.", "ωB97M-V": 32.1, "PBE0-D3(BJ)": 41.3, "r²SCAN-D4": 34.0, "LC-ωPBE-D3(BJ)": 35.9, "ωB97M-V in C-PCM": 32.8}, {"member": "HF₂⁻ with NH₄⁺", "note": "Associative. Its zero leaves out the coming together of HF₂⁻ and NH₄⁺ from a dilute bath, whose free energy is +11 kJ/mol by ωB97M-V at 1 mol/L, from three waters round each.", "ωB97M-V": 33.4, "PBE0-D3(BJ)": 39.0, "r²SCAN-D4": 32.7, "LC-ωPBE-D3(BJ)": 35.9, "ωB97M-V in C-PCM": 35.3}, {"member": "HF with HCl", "note": "Associative. Its zero leaves out the coming together of Cl⁻, H₃O⁺ and HF from a dilute bath, whose free energy is +45 kJ/mol by ωB97M-V at 1 mol/L, from three waters round each.", "ωB97M-V": 39.8, "PBE0-D3(BJ)": 46.9, "r²SCAN-D4": 39.1, "LC-ωPBE-D3(BJ)": 44.7, "ωB97M-V in C-PCM": 50.1}, {"member": "HF with H₃PO₄", "note": "Associative. Its zero leaves out the coming together of HF and H₃PO₄ from a dilute bath, whose free energy is +3 kJ/mol by ωB97M-V at 1 mol/L, from three waters round each.", "ωB97M-V": 43.5, "PBE0-D3(BJ)": 42.2, "r²SCAN-D4": 38.0, "LC-ωPBE-D3(BJ)": 42.9, "ωB97M-V in C-PCM": 51.4}, {"member": "water, helped by H₃PO₄", "note": "Associative.", "ωB97M-V": 47.4, "PBE0-D3(BJ)": 57.1, "r²SCAN-D4": 54.8, "LC-ωPBE-D3(BJ)": 51.9, "ωB97M-V in C-PCM": 58.7}, {"member": "water, helped by NH₃", "note": "Associative.", "ωB97M-V": 50.3, "PBE0-D3(BJ)": 52.5, "r²SCAN-D4": 47.9, "LC-ωPBE-D3(BJ)": 48.3, "ωB97M-V in C-PCM": 44.3}, {"member": "OH⁻ with N(CH₃)₄⁺", "note": "Associative. Its zero leaves out the coming together of C₄H₁₂N⁺ and OH⁻ from a dilute bath, whose free energy is +6 kJ/mol by ωB97M-V at 1 mol/L, from three waters round each.", "ωB97M-V": 50.9, "PBE0-D3(BJ)": 55.8, "r²SCAN-D4": 52.1, "LC-ωPBE-D3(BJ)": 51.6, "ωB97M-V in C-PCM": 55.5}, {"member": "HO₂⁻, keeping its O–O bond", "note": "Associative.", "ωB97M-V": 64.1, "PBE0-D3(BJ)": 65.5, "r²SCAN-D4": 56.0, "LC-ωPBE-D3(BJ)": 61.0, "ωB97M-V in C-PCM": 69.8}]}, {"quantity": "the path's highest free energy above the separate reactants at 25 °C, in kJ/mol", "methods_and_checks": ["Each cluster is a free molecule, whose name gives the bond that breaks after a dash, or as atoms 1 and 2 of its SMILES, and one step's rate isn't a film's etch rate. The functionals' values are def2-TZVPD single points by PySCF 2.15.1, in SMD water unless another continuum is named, on B3LYP-D4's structures, which a learned potential proposed, and with B3LYP-D4's vibrations. Any CCSD(T) is Psi4 1.11's DLPNO, with MP2's correction to the basis limit and ωB97M-V's solvation. The separate reactants are the cluster alone, and the etchant with its waters, each at 1 mol/L but for water, which is pure. Every method's barrier is along the path whose top is the lowest found by ωB97M-V, though it may start from a minimum beside that path, and every method's highest free energy is on that same path, which needn't be the lowest by the other methods. These calculations missed their check against measurements. ωB97M-V's barriers are 13 kJ/mol (17%) off on average for molecules in water, and order 49 of 53 clearly different pairs rightly, but its differences are about as far off as the measured ones are large. Against films' etch rates it's 27 kJ/mol (30%) off for Si, Ge and their compounds, and 44 (54%) too low for metals' oxides. It orders only 24 of 35 clear pairs of films rightly, and wrongly makes nitride faster than silica in dilute HF, and Ge slower than Si in H₂O₂.", {"for": ["OH⁻", "H₃O⁺ (hydrolysis)", "water, helped by H₃PO₄", "water, helped by NH₃", "OH⁻ with N(CH₃)₄⁺"], "about": "Water's own path also runs in such a bath, so a barrier above water's doesn't mean that this etchant slows the step."}, {"for": ["H₃O⁺ (hydrolysis)"], "about": "H₃O⁺ has to stay beside the bond, and one of its own few waters attacks, so its barrier is probably higher than in a bath. "}, {"for": ["two HF", "HF with H₃O⁺", "F⁻ with NH₄⁺", "HF₂⁻ with NH₄⁺", "HF with HCl", "HF with H₃PO₄", "OH⁻ with N(CH₃)₄⁺"], "about": "The etchant's parts start together, and the cost of bringing them together from a dilute bath is left out."}], "members": [{"member": "water", "ωB97M-V": 28.2, "PBE0-D3(BJ)": 22.1, "r²SCAN-D4": 15.5, "LC-ωPBE-D3(BJ)": 25.3, "CCSD(T)": 34.4, "ωB97M-V in C-PCM": 34.1}, {"member": "OH⁻", "ωB97M-V": -45.3, "PBE0-D3(BJ)": -48.4, "r²SCAN-D4": -52.7, "LC-ωPBE-D3(BJ)": -44.7, "ωB97M-V in C-PCM": -52.7}, {"member": "H₃O⁺ (hydrolysis)", "PBE0-D3(BJ)": 51.2, "r²SCAN-D4": 46.3, "LC-ωPBE-D3(BJ)": 57.0, "CCSD(T)": 65.2, "ωB97M-V in C-PCM": 62.6}, {"member": "F⁻", "ωB97M-V": -2.2, "PBE0-D3(BJ)": -4.2, "r²SCAN-D4": -11.9, "LC-ωPBE-D3(BJ)": 3.5, "CCSD(T)": 5.2, "ωB97M-V in C-PCM": -12.2}, {"member": "HF₂⁻", "ωB97M-V": 13.1, "PBE0-D3(BJ)": 5.0, "r²SCAN-D4": -4.3, "LC-ωPBE-D3(BJ)": 15.8, "CCSD(T)": 24.8, "ωB97M-V in C-PCM": 3.9}, {"member": "two HF", "ωB97M-V": 26.5, "PBE0-D3(BJ)": 23.0, "r²SCAN-D4": 15.8, "LC-ωPBE-D3(BJ)": 27.7, "ωB97M-V in C-PCM": 34.5}, {"member": "H₂F₃⁻", "ωB97M-V": 13.9, "PBE0-D3(BJ)": 8.3, "r²SCAN-D4": -6.4, "LC-ωPBE-D3(BJ)": 16.1, "ωB97M-V in C-PCM": 22.8}, {"member": "HF with H₃O⁺", "ωB97M-V": 31.8, "PBE0-D3(BJ)": 29.6, "r²SCAN-D4": 25.2, "LC-ωPBE-D3(BJ)": 34.6, "CCSD(T)": 39.9, "ωB97M-V in C-PCM": 40.1}, {"member": "F⁻ with NH₄⁺", "ωB97M-V": 15.9, "PBE0-D3(BJ)": 11.7, "r²SCAN-D4": 5.9, "LC-ωPBE-D3(BJ)": 19.8, "ωB97M-V in C-PCM": 11.0}, {"member": "HF₂⁻ with NH₄⁺", "ωB97M-V": 12.5, "PBE0-D3(BJ)": 3.4, "r²SCAN-D4": -3.3, "LC-ωPBE-D3(BJ)": 11.0, "ωB97M-V in C-PCM": 15.1}, {"member": "HF with HCl", "ωB97M-V": 28.2, "PBE0-D3(BJ)": 26.4, "r²SCAN-D4": 19.3, "LC-ωPBE-D3(BJ)": 30.7, "ωB97M-V in C-PCM": 38.6}, {"member": "HF with H₃PO₄", "ωB97M-V": 38.1, "PBE0-D3(BJ)": 26.9, "r²SCAN-D4": 19.0, "LC-ωPBE-D3(BJ)": 33.4, "ωB97M-V in C-PCM": 51.4}, {"member": "water, helped by H₃PO₄", "ωB97M-V": 32.9, "PBE0-D3(BJ)": 28.7, "r²SCAN-D4": 25.6, "LC-ωPBE-D3(BJ)": 34.1, "ωB97M-V in C-PCM": 39.1}, {"member": "water, helped by NH₃", "ωB97M-V": -9.8, "PBE0-D3(BJ)": -19.6, "r²SCAN-D4": -25.5, "LC-ωPBE-D3(BJ)": -16.7, "ωB97M-V in C-PCM": -10.4}, {"member": "OH⁻ with N(CH₃)₄⁺", "ωB97M-V": -52.4, "PBE0-D3(BJ)": -50.0, "r²SCAN-D4": -53.2, "LC-ωPBE-D3(BJ)": -47.7, "ωB97M-V in C-PCM": -54.2}, {"member": "HO₂⁻, keeping its O–O bond", "ωB97M-V": -13.2, "PBE0-D3(BJ)": -20.2, "r²SCAN-D4": -29.4, "LC-ωPBE-D3(BJ)": -14.4, "ωB97M-V in C-PCM": -14.5}]}, {"quantity": "the free energy of the whole reaction with the neutral reagent, between separate molecules with no explicit water at 25 °C, in kJ/mol", "methods_and_checks": ["Each cluster is a free molecule, whose name gives the bond that breaks after a dash, or as atoms 1 and 2 of its SMILES, and one step's rate isn't a film's etch rate. The functionals' values are def2-TZVPD single points by PySCF 2.15.1, in SMD water unless another continuum is named, on B3LYP-D4's structures, which a learned potential proposed, and with B3LYP-D4's vibrations. Any CCSD(T) is Psi4 1.11's DLPNO, with MP2's correction to the basis limit and ωB97M-V's solvation. The separate reactants are the cluster alone, and the etchant with its waters, each at 1 mol/L but for water, which is pure.", "Against eight measured equilibria, ωB97M-V's net reactions are 28 kJ/mol (109%) too favourable for the four in which HF replaces a borate's OH, and 6 (47%) off on average for the rest.", {"for": ["HF"], "about": "Against the NBS tables (Wagman et al., J. Phys. Chem. Ref. Data 11, Suppl. 2, 1982), ωB97M-V in SMD hydrates a lone HF 14 kJ/mol (43%) too weakly, and a water 4 kJ/mol (16%) too strongly, which by itself makes the side with HF too high."}], "members": [{"member": "water", "ωB97M-V": -7.4, "PBE0-D3(BJ)": -7.0, "r²SCAN-D4": -8.4, "LC-ωPBE-D3(BJ)": -5.6, "CCSD(T)": -5.8, "ωB97M-V in C-PCM": -5.6}, {"member": "HF", "ωB97M-V": -41.6, "PBE0-D3(BJ)": -39.8, "r²SCAN-D4": -44.6, "LC-ωPBE-D3(BJ)": -38.6, "CCSD(T)": -40.9, "ωB97M-V in C-PCM": -37.4}], "agreement": {"margin": 4.0, "all methods": {"on_each_member's_sign": {"agree": 2, "disagree": 0}, "on_each_pair's_order": {"agree": 1, "disagree": 0}}, "PBE0-D3(BJ) against ωB97M-V": {"on_each_member's_sign": {"agree": 2, "disagree": 0}, "on_each_pair's_order": {"agree": 1, "disagree": 0}, "mean_difference": 1.1, "mean_absolute_difference_as_percent_of_the_mean_size": 4.5, "mean_absolute_difference_in_changes_between_members_as_percent_of_their_mean_size": 4.1}, "r²SCAN-D4 against ωB97M-V": {"on_each_member's_sign": {"agree": 2, "disagree": 0}, "on_each_pair's_order": {"agree": 1, "disagree": 0}, "mean_difference": -2.0, "mean_absolute_difference_as_percent_of_the_mean_size": 8.2, "mean_absolute_difference_in_changes_between_members_as_percent_of_their_mean_size": 5.8}, "LC-ωPBE-D3(BJ) against ωB97M-V": {"on_each_member's_sign": {"agree": 2, "disagree": 0}, "on_each_pair's_order": {"agree": 1, "disagree": 0}, "mean_difference": 2.4, "mean_absolute_difference_as_percent_of_the_mean_size": 9.8, "mean_absolute_difference_in_changes_between_members_as_percent_of_their_mean_size": 3.5}, "CCSD(T) against ωB97M-V": {"on_each_member's_sign": {"agree": 2, "disagree": 0}, "on_each_pair's_order": {"agree": 1, "disagree": 0}, "mean_difference": 1.15, "mean_absolute_difference_as_percent_of_the_mean_size": 4.7, "mean_absolute_difference_in_changes_between_members_as_percent_of_their_mean_size": 2.6}, "ωB97M-V in C-PCM against ωB97M-V": {"on_each_member's_sign": {"agree": 2, "disagree": 0}, "on_each_pair's_order": {"agree": 1, "disagree": 0}, "mean_difference": 3.0, "mean_absolute_difference_as_percent_of_the_mean_size": 12.2, "mean_absolute_difference_in_changes_between_members_as_percent_of_their_mean_size": 7.0}}}]}